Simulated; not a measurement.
{"formula": "Ti2Co", "space_group": "Cmcm", "property": "Bader charges", "method": {"name": "r²SCAN, with Bader's analysis of the density", "program": "our DFT code", "known_error": "In our tests on over 100 crystals, our DFT code's and VASP's mean charges of an element differed by 0.01 e in the median, and by about 0.3 e at most, in perchlorates, where our DFT code's match a calculation with all the electrons."}, "notes": ["Sites are numbered by element in the order of the structure's list, and are given only where an element's atoms differ by 0.05 e or more.", "A Bader charge is not an oxidation state: in a salt it's usually smaller, and in an alloy it also counts how the atoms share the space.", "Our own script averages the atoms' charges, and gives any maximum of the density on a bond between two like atoms of a non-metal or metalloid to those atoms.", "Electrons between the atoms, as in an electride, count as an atom's unless the density has a maximum there.", "The remaining notes are on the crystal's structure and ground state.", "r²SCAN puts the magnetic metals Cr, Fe and Co too low in energy beside many of their compounds, so one that has been made can seem unstable, most of all where that element is among its competing phases.", "r²SCAN can give a metal moments that are too large, or that the real one lacks, and can choose the wrong order."], "caution": "The crystal's structure or ground state is in some doubt; see the notes after the results.", "values": {"mean_charges_e": {"Ti": 0.79, "Co": -1.57}, "charges_of_unlike_sites_e": {"Ti1": 1.06, "Ti2": 0.51}, "mean_basin_volumes_Å3": {"Ti": 12.4, "Co": 18.7}}, "structure": {"cell": {"a": 3.073, "b": 13.216, "c": 4.283}, "sites": [["Ti", "4c", 0, 0.0779, 0.25], ["Ti", "4c", 0, 0.7631, 0.25], ["Co", "4c", 0, 0.4216, 0.25]], "relaxed_in": "r²SCAN", "starting_structure": "a calculated one from the Open Quantum Materials Database"}, "ground_state": {"method": "r²SCAN", "program": "our DFT code", "energy_above_hull_meV_per_atom": 43, "magnetic_order": "ferrimagnetic"}, "notes_on_the_results": {"notes": ["The remaining notes are on the crystal's structure and ground state.", "Another structure of this formula, one built by analogy with a form of Ti₂Rh, in space group I4/mmm, lies 29 meV per atom below the crystal."]}, "run_times": {"this_property": ["Our DFT code, r²SCAN single point with Bader charges (6 atoms, 1,080 k-points, spin-polarised): 2.1 min on 4 vCPUs (Intel Xeon)."]}}